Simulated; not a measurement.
{"formula": "C8H17N5O2", "space_group": "P-1", "property": "relaxed structure and formation energy", "method": {"name": "r²SCAN+rVV10", "program": "dft", "known_error": "On molecular and organic crystals with hydrogen in our tests, none with a Hubbard U, it put 14 formation energies 0.1 eV per atom below their measured enthalpies, and made volumes 5% too small, on average. Its competing phases and elements may have used any of our builds. Put on one zero, their energies agreed within 0.13 meV per atom in nine of ten, but about one magnetic run in fifty ended in another state."}, "notes": ["The hull is built from a list of measured and predicted phases of these elements, in the same method. Most of those were relaxed by a learned potential and then loosely by DFT, which in a few left the potential's cell as it was.", "The formation energy leaves out zero-point energy, which matters with so much hydrogen, and in our tests those of compounds rich in N–H bonds lay 0.06 to 0.19 eV per atom below their measured enthalpies.", "The cohesive energy is relative to free atoms, and not to free molecules.", "An organic compound can lie far above the hull and still keep, since its bonds change only over high barriers.", "The groups are judged by their atoms' distances, and leave out bonds to metals.", "A label such as C1 counts that element's sites, in the structure's order.", "The formation energy is relative to graphite, H₂ molecules, O₂ molecules and N₂ molecules.", "Our list of phases has no other structure of this formula, so none was compared.", "In a crystal of molecules, the gap in r²SCAN+rVV10 was typically 35 to 45% narrower than by G₀W₀ in our tests."], "values": {"formation_energy_eV_per_atom": -0.299, "energy_above_hull_meV_per_atom": 111, "cohesive_energy_eV_per_atom": 4.39, "band_gap_eV": 4.29, "gap_is_direct": false, "least_direct_gap_eV": 4.36, "density_g_per_cm3": 1.38, "volume_Å3_per_atom": 8.07, "magnetic_order": "none", "covalent_groups_of_non_metals_per_formula_unit": {"C4H7N5": 1, "C4H10O2": 1}, "dimensions_of_bonding": 0, "is_polar": false, "nearest_neighbours_Å": {"H–O": 0.99, "H–N": 1.01, "C–H": 1.09, "C–N": 1.33}, "neighbours": {"C1": "2 N at 1.33 Å (125° apart) and 1 C at 1.49 Å", "C2": "3 H at 1.09 Å and 1 C at 1.49 Å", "C3 and C5": "2 H at 1.09 to 1.10 Å (106 to 107° apart) and 2 C at 1.52 Å (C–C–C 112 to 114°)", "C4 and C7": "3 N at 1.33 to 1.36 Å", "C6 and C8": "2 H at 1.10 Å (108° apart), 1 O at 1.43 Å and 1 C at 1.52 Å (O–C–C 110 to 113°)", "H1, H2, H3, H4, H5, H6, H7, H8, H10, H12 and H15": "1 C at 1.09 to 1.10 Å", "H9 and H16": "1 N at 1.02 to 1.03 Å, facing 1 N at 1.93 to 1.97 Å (N–H···N 177 to 179°)", "H11": "1 O at 0.99 Å, facing 1 O at 1.72 Å (O–H···O 177°)", "H13": "1 N at 1.01 Å, facing 1 O at 2.42 Å (N–H···O 129°)", "H14": "1 O at 1.00 Å, facing 1 N at 1.70 Å (O–H···N 178°)", "H17": "1 N at 1.02 Å, facing 1 O at 1.89 Å (N–H···O 158°)", "O1 and O2": "1 H at 0.99 to 1.00 Å and 1 C at 1.43 Å", "N1, N2 and N3": "2 C at 1.33 to 1.36 Å (115° apart)", "N4 and N5": "2 H at 1.01 to 1.03 Å (119° apart) and 1 C at 1.33 Å"}, "lowest_mixture_of_other_formulas": [{"formula": "NH3", "space_group": "P2_13", "share_of_atoms": 0.375, "formation_energy_eV_per_atom": -0.365, "structure_is_from": "the Materials Project"}, {"formula": "C", "share_of_atoms": 0.234}, {"formula": "NH3·H2O", "space_group": "Pbca", "share_of_atoms": 0.219, "formation_energy_eV_per_atom": -0.675}, {"formula": "NH4CH2O2N", "space_group": "Ibam", "share_of_atoms": 0.172, "formation_energy_eV_per_atom": -0.731, "structure_is_from": "the Materials Project"}], "energy_above_that_mixture_meV_per_atom": 111}, "structure": {"cell": {"a": 5.757, "b": 8.879, "c": 10.462, "alpha": 89.27, "beta": 75.91, "gamma": 84.45}, "sites": [["C", "2i", 0.007, 0.328, 0.3866], ["C", "2i", 0.0735, 0.242, 0.4981], ["C", "2i", 0.0812, 0.1405, 0.8447], ["C", "2i", 0.1, 0.3914, 0.1702], ["C", "2i", 0.1139, 0.9912, 0.77], ["C", "2i", 0.1767, 0.8131, 0.0819], ["C", "2i", 0.2563, 0.5162, 0.6962], ["C", "2i", 0.3728, 0.9506, 0.6954], ["H", "2i", 0.0003, 0.9976, 0.6997], ["H", "2i", 0.0546, 0.9001, 0.8382], ["H", "2i", 0.0707, 0.7463, 0.4123], ["H", "2i", 0.1179, 0.1224, 0.4708], ["H", "2i", 0.1456, 0.2302, 0.7764], ["H", "2i", 0.1925, 0.1331, 0.9161], ["H", "2i", 0.1848, 0.7068, 0.0283], ["H", "2i", 0.2352, 0.2826, 0.5173], ["H", "2i", 0.2055, 0.43, 0.9716], ["H", "2i", 0.2439, 0.8987, 0.0095], ["H", "2i", 0.3813, 0.8868, 0.1881], ["H", "2i", 0.3914, 0.8427, 0.6424], ["H", "2i", 0.4064, 0.3117, 0.0376], ["H", "2i", 0.3613, 0.1542, 0.2372], ["H", "2i", 0.4286, 0.0382, 0.6219], ["H", "2i", 0.42, 0.5719, 0.4167], ["H", "2i", 0.4824, 0.6273, 0.2506], ["O", "2i", 0.3355, 0.7875, 0.1676], ["O", "2i", 0.4725, 0.0594, 0.2163], ["N", "2i", 0.1104, 0.5241, 0.8179], ["N", "2i", 0.1659, 0.3137, 0.27], ["N", "2i", 0.2032, 0.5886, 0.5897], ["N", "2i", 0.2544, 0.3824, 0.0521], ["N", "2i", 0.4657, 0.4318, 0.6754]], "relaxed_in": "r²SCAN+rVV10", "before_relaxation": {"source": "a measured one from the Crystallography Open Database", "space_group": "P-1", "cell": {"a": 5.875, "b": 9.051, "c": 10.761, "alpha": 87.91, "beta": 74.35, "gamma": 83.55}, "sites": [["C", "2i", 0.002, 0.3277, 0.382], ["C", "2i", 0.067, 0.2448, 0.4923], ["C", "2i", 0.073, 0.1418, 0.839], ["C", "2i", 0.0923, 0.3881, 0.1689], ["C", "2i", 0.1115, 0.9928, 0.7712], ["C", "2i", 0.1819, 0.8133, 0.0867], ["C", "2i", 0.2581, 0.5175, 0.6973], ["C", "2i", 0.3673, 0.9511, 0.6968], ["H", "2i", 0.0099, 0.9967, 0.711], ["H", "2i", 0.0611, 0.9145, 0.8363], ["H", "2i", 0.0683, 0.7441, 0.4308], ["H", "2i", 0.1083, 0.1393, 0.4705], ["H", "2i", 0.1254, 0.2195, 0.7737], ["H", "2i", 0.1744, 0.1373, 0.8993], ["H", "2i", 0.1886, 0.7212, 0.0385], ["H", "2i", 0.2035, 0.285, 0.5095], ["H", "2i", 0.204, 0.418, 0.987], ["H", "2i", 0.2361, 0.8922, 0.0229], ["H", "2i", 0.3779, 0.8707, 0.1854], ["H", "2i", 0.382, 0.8535, 0.6551], ["H", "2i", 0.383, 0.316, 0.04], ["H", "2i", 0.3846, 0.1339, 0.234], ["H", "2i", 0.4165, 0.026, 0.6282], ["H", "2i", 0.441, 0.572, 0.402], ["H", "2i", 0.492, 0.618, 0.262], ["O", "2i", 0.3411, 0.7887, 0.1671], ["O", "2i", 0.4804, 0.0564, 0.2187], ["N", "2i", 0.1149, 0.526, 0.8183], ["N", "2i", 0.16, 0.3112, 0.266], ["N", "2i", 0.2072, 0.5891, 0.5929], ["N", "2i", 0.2434, 0.3769, 0.0513], ["N", "2i", 0.4653, 0.433, 0.6756]]}}, "measured": ["Measured at 123 K: a = 5.875 Å, b = 9.051 Å, c = 10.761 Å, α = 87.91°, β = 74.35° and γ = 83.55° (Bhardwaj et al., Acta Crystallographica E, 2012; COD 2236810). The relaxed volume is 5.7% smaller. In the measured cell, the relaxed fractional coordinates put every atom but H within 0.09 Å of its measured place, and every H within 0.24 Å. A measured place of H is often rough, above all where it was found with X-rays, which hardly see H and put it too near the atom that it is bonded to."], "notes_on_the_results": {"notes": ["DFT reaches this structure both by itself and after a learned potential has taken the relaxation's first steps. No distortion of lower symmetry was looked for, except any that an order of spins or orbitals brings, so the crystal may be unstable against one.", "Its volume ends 6% smaller than in the measured structure from which it began. The calculation leaves out thermal and zero-point expansion.", "The strongest bonds, judged by their lengths, form separate C₄H₇N₅ and C₄H₁₀O₂ groups, and the shortest contact between those is H–N at 1.70 Å. Between atoms other than H it is O–N at 2.70 Å.", "No moments survive from a start with parallel spins.", "The band gap is indirect, from the zone-boundary point k = (0, 0.5, −0.5) to the zone-boundary point k = (0.5, 0.5, 0). The least direct gap lies at a point near k = (0, 0.38, −0.4). Here k is in the reciprocal axes of the conventional cell."]}, "run_times": {"relaxation_and_ground_state": ["The learned potential PET-MAD, first guess at the structure, which DFT may not use (64 atoms): 46 s on 4 vCPUs (AMD EPYC).", "r²SCAN+rVV10 single point, 2 runs (64 atoms, 20 k-points, spin-polarised): 13 to 28 s each on 16 vCPUs.", "r²SCAN+rVV10 relaxation, 5 runs (64 atoms): from 10 s (16 k-points, 3 steps) to 28 s (20 k-points, 14 steps) on 16 vCPUs (AMD EPYC), summing to 89 s.", "r²SCAN+rVV10 single point with band energies, 3 runs (64 atoms, 20 k-points): from 11 s (bands at 30 k-points) to 17 s (bands at 105 k-points) on 16 vCPUs (AMD EPYC), summing to 44 s.", "Together these used 49 vCPU-minutes."]}}